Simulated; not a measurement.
{"formula": "Y2Zn15Al2", "space_group": "R-3m", "property": "Bader charges", "method": {"name": "r²SCAN, with Bader's analysis of the density", "program": "our DFT code", "known_error": "In our tests on over 100 crystals, our DFT code's and VASP's mean charges of an element differed by 0.01 e in the median, and by about 0.3 e at most, in perchlorates, where our DFT code's match a calculation with all the electrons."}, "notes": ["Sites are numbered by element in the order of the structure's list, and are given only where an element's atoms differ by 0.05 e or more.", "A Bader charge is not an oxidation state: in a salt it's usually smaller, and in an alloy it also counts how the atoms share the space.", "Our own script averages the atoms' charges, and gives any maximum of the density on a bond between two like atoms of a non-metal or metalloid to those atoms.", "Electrons between the atoms, as in an electride, count as an atom's unless the density has a maximum there."], "values": {"mean_charges_e": {"Y": 1.6, "Zn": -0.26, "Al": 0.38}, "charges_of_unlike_sites_e": {"Zn1": -0.33, "Zn2": -0.22, "Zn3": -0.27}, "mean_basin_volumes_Å3": {"Y": 16.4, "Zn": 15.6, "Al": 14.6}}, "structure": {"cell": {"a": 8.904, "c": 12.961}, "sites": [["Y", "6c", 0, 0, 0.337], ["Zn", "9d", 0.5, 0, 0.5], ["Zn", "18f", 0.299, 0, 0], ["Zn", "18h", 0.1619, 0.8381, 0.487], ["Al", "6c", 0, 0, 0.1001]], "relaxed_in": "r²SCAN", "starting_structure": "a calculated one from the Alexandria database"}, "ground_state": {"method": "r²SCAN", "program": "our DFT code", "energy_above_hull_meV_per_atom": 2, "magnetic_order": "none"}, "run_times": {"this_property": ["Our DFT code, r²SCAN single point with Bader charges (19 atoms, 400 k-points): 22 s on 16 vCPUs (AMD EPYC)."]}}